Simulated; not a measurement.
{"formula": "ScMnFeB2", "space_group": "I-4m2", "property": "electric field gradients and quadrupole couplings", "method": {"name": "r²SCAN", "program": "dft", "known_error": "In our tests on 74 crystals, none a known magnet or with a U, 83 quadrupole couplings lay typically 10% from the measured ones, but small ones can be far off, and in four salts with nearly degenerate d orbitals Fe's Mössbauer splittings were mostly 1.6 to 3 times too large."}, "notes": ["The gradients are for atoms at rest. Vzz is the tensor's principal value of largest size. A coupling is the size of eQVzz/h, for the isotope's tabulated quadrupole moment Q (Stone, IAEA, INDC(NDS)-0833, 2021).", "The gradients are those of the magnetic state, whose order, uneven filling of the orbitals or slight distortion can give a site a gradient or an asymmetry that the structure's symmetry forbids. Where it makes a site's atoms differ, the largest is given. An NQR line leaves out the hyperfine field of that order, which would split it.", "The remaining notes are on the crystal's structure and ground state.", "r²SCAN puts the magnetic metals Cr, Fe and Co too low in energy beside many of their compounds, so one that has been made can seem unstable, most of all where that element is among its competing phases.", "r²SCAN can give a metal moments that are too large, or that the real one lacks, and can choose the wrong order."], "caution": "Some of these results are doubtful; see the notes after them.", "structure": {"cell": {"a": 3.413, "c": 9.125}, "sites": [["Sc", "2a", 0, 0, 0], ["Mn", "2c", 0, 0.5, 0.25], ["Fe", "2d", 0, 0.5, 0.75], ["B", "4e", 0, 0, 0.3992]], "relaxed_in": "r²SCAN", "starting_structure": "a calculated one from the Alexandria database"}, "values": {"sites": {"Sc": {"Vzz_1e21_V_per_m2": -3.24, "asymmetry": 0.0, "isotope": "45Sc", "quadrupole_coupling_size_MHz": 17.2, "highest_NQR_line_MHz": 3.69}, "Mn": {"Vzz_1e21_V_per_m2": 1.85, "asymmetry": 0.0, "isotope": "55Mn", "quadrupole_coupling_size_MHz": 14.7, "highest_NQR_line_MHz": 4.42}, "Fe": {"Vzz_1e21_V_per_m2": 0.5, "asymmetry": 0.0}, "B": {"Vzz_1e21_V_per_m2": 0.29, "asymmetry": 0.67, "Vzz_axis": "at right angles to c", "isotope": "11B", "quadrupole_coupling_size_MHz": 0.283, "highest_NQR_line_MHz": 0.152}}}, "ground_state": {"method": "r²SCAN", "program": "dft", "energy_above_hull_meV_per_atom": 66, "magnetic_order": "antiferromagnetic"}, "notes_on_the_results": {"notes": ["By Löwdin's projections, B's p orbital along the axis of Vzz holds 0.94 electrons, and the two across it 0.96 each on average. These counts move charge from anions to cations, so they compare only between sites with like neighbours, and to about 0.03 electron. In our tests an imbalance of under 0.2 electron followed the gradient poorly.", "At Sc, Mn and Fe, a coarser mesh of k-points may change the gradient by up to a quarter, or by 0.04 × 10²¹ V/m² where it is small."]}, "run_times": {"this_property": ["r²SCAN single point with electric field gradients, 2 runs (20 atoms, spin-polarised): 45 s (400 k-points) and 2.4 min (968 k-points) on 16 vCPUs (Intel Xeon).", "r²SCAN single point (20 atoms, 400 k-points, spin-polarised): 69 s on 16 vCPUs (Intel Xeon).", "Together these used 69 vCPU-minutes."]}}